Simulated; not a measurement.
{"formula": "MgSn(SO4)2", "space_group": "C2/m", "property": "elastic stiffness", "method": {"name": "r²SCAN, from the stresses under strains of about 1% with the atoms relaxed, at 0 K", "program": "dft", "known_error": "In our tests of r²SCAN on semiconductors and insulators without moments, the bulk modulus was typically 6% from the measured one (167 crystals), and the shear modulus 4%, mostly too high (57)."}, "notes": ["The constants are the independent ones, in Voigt's notation, with x along a and y in the plane of a and b.", "The first three moduli are a polycrystal's, as Hill's means of Reuss's and Voigt's bounds, and they give the sound speeds and the Debye temperature. The hydrostatic bulk modulus is a single crystal's, in the limit of zero pressure. The minimum conductivity is Cahill's estimate of what vibrations alone would carry in the same solid fully disordered, at high temperature, and isn't the crystal's.", "An elastically stable crystal can still have unstable vibrations.", "The values leave out spin–orbit coupling.", "The remaining notes are on the crystal's structure and ground state.", "The gap in r²SCAN is typically 20 to 30% too narrow, by our tests."], "structure": {"cell": {"a": 8.174, "b": 5.226, "c": 7.344, "beta": 92.96}, "sites": [["Mg", "2a", 0, 0, 0], ["Sn", "2c", 0, 0, 0.5], ["S", "4i", 0.3643, 0, 0.223], ["O", "4i", 0.2382, 0, 0.0764], ["O", "4i", 0.2991, 0, 0.4071], ["O", "8j", 0.0307, 0.2678, 0.7925]], "relaxed_in": "r²SCAN", "starting_structure": "a calculated one from the Alexandria database"}, "values": {"bulk_modulus_GPa": 60.3, "shear_modulus_GPa": 33.1, "young_modulus_GPa": 83.9, "poisson_ratio": 0.27, "elastically_stable": true, "elastic_constants_GPa": {"C11": 79.9, "C12": 43.5, "C13": 29.1, "C22": 158, "C23": 56.7, "C33": 103, "C44": 45.6, "C55": 26.3, "C66": 32.5, "C15": -14.1, "C25": -11.8, "C35": -4.1, "C46": -7.6}, "density_g_per_cm3": 3.55, "hydrostatic_bulk_modulus_GPa": 54.2, "bulk_modulus_bounds_GPa": [54.2, 66.5], "shear_modulus_bounds_GPa": [31.3, 34.9], "universal_anisotropy_index": 0.82, "bulk_over_shear_modulus": 1.82, "young_moduli_along_x_y_z_GPa": [61.0, 115, 79.5], "linear_compressibilities_along_x_y_z_per_TPa": [10.7, 1.8, 6.02], "longitudinal_sound_speed_km_per_s": 5.42, "transverse_sound_speed_km_per_s": 3.05, "mean_sound_speed_km_per_s": 3.4, "debye_temperature_K": 429, "minimum_lattice_thermal_conductivity_W_per_m_K": 1.2}, "ground_state": {"method": "r²SCAN", "program": "dft", "energy_above_hull_meV_per_atom": 51, "magnetic_order": "none"}, "run_times": {"this_property": ["r²SCAN relaxation in a fixed cell for the elastic constants, 9 runs (12 atoms, 128 k-points): from 4 s (1 step) to 51 s (6 steps) on 16 vCPUs (AMD EPYC), summing to 2.7 min."]}}